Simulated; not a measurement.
{"formula": "Sc6SnAs2Se3", "space_group": "C2/m", "property": "Mössbauer parameters", "of": {"nucleus": "119Sn"}, "method": {"name": "r²SCAN", "program": "dft", "known_error": "In our tests its isomer shifts missed 27 measured ones by 0.12 mm/s on average, and its splittings were typically a quarter off, and too large for tin(II)."}, "notes": ["The parameters are for atoms at rest. Velocities are for the γ ray of 23.87 keV. The splitting has the sign of eQVzz, for the excited level's tabulated quadrupole moment Q of −132 mb (Stone, IAEA, INDC(NDS)-0833, 2021).", "The isomer shift is against CaSnO₃ or SnO₂, from the density at the nucleus by a straight line that is fitted to the measured shifts of 27 sites. How well it ranks similar crystals hasn't been tested.", "Spin–orbit coupling is left out, which can move the gradients at and beside Sn. In our tests it moved some heavy elements' by next to nothing, and Bi's in Bi₂Se₃ by over half."], "structure": {"cell": {"a": 17.133, "b": 3.902, "c": 7.888, "beta": 103.53}, "sites": [["Sc", "4i", 0.1696, 0, 0.0956], ["Sc", "4i", 0.1717, 0, 0.576], ["Sc", "4i", 0.4968, 0, 0.7408], ["Sn", "2a", 0, 0, 0], ["As", "4i", 0.3329, 0, 0.6652], ["Se", "2c", 0, 0, 0.5], ["Se", "4i", 0.3337, 0, 0.1685]], "relaxed_in": "r²SCAN", "starting_structure": "a calculated one from the Alexandria database"}, "values": {"sites": {"Sn": {"isomer_shift_mm_per_s": 1.95, "quadrupole_splitting_mm_per_s": -0.33, "Vzz_1e21_V_per_m2": 3.79, "asymmetry": 0.49, "Vzz_axis": "along b"}}}, "ground_state": {"method": "r²SCAN", "program": "dft", "energy_above_hull_meV_per_atom": 37, "magnetic_order": "none"}, "notes_on_the_results": {"notes": ["By Löwdin's projections, Sn's valence shell holds 1.45 s and 3.45 p electrons, of which the p orbital along the axis of Vzz holds 1.10 electrons, and the two across it 1.17 each on average. These counts move charge from anions to cations, so they compare only between sites with like neighbours, and to about 0.03 electron. In our tests an imbalance of under 0.2 electron followed the gradient poorly. In a few test crystals an s electron was worth about +3.6 mm/s of shift, and a p electron −0.4."]}, "run_times": {"this_property": ["r²SCAN single point with electric field gradients, 2 runs (12 atoms): 17 s (405 k-points) and 24 s (756 k-points) on 16 vCPUs (AMD EPYC).", "r²SCAN single point (12 atoms, 405 k-points): 25 s on 16 vCPUs (AMD EPYC).", "Together these used 18 vCPU-minutes."]}}